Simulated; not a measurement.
{"formula": "Sc6IrZn5", "space_group": "Cmmm", "property": "optical response and colour of a metal", "method": {"name": "r²SCAN", "program": "dft", "known_error": "In our tests on 21 metals, its reflectance near 633 nm missed the measured one by 4 percentage points in the median, but by 19 to 28 in copper, TiN and AuAl₂, and in an earlier test by 38 in VN."}, "notes": ["The spectrum is that of independent particles, without local fields or spin–orbit coupling. The free electrons' damping isn't calculated, but taken as 0.1 eV. The transitions between bands are smeared by 0.1 eV, and their lifetimes, which would smooth peaks and dips, are left out.", "A reflectance is a flat surface's at normal incidence, and the colour is that of its mirror reflection in daylight. They and ε are means over polarisations. The film is free-standing and has that mean ε, and the sunlight is AM1.5G. The sphere is far smaller than the wavelength, and a value for a range is a mean over photon energy.", "The lowest plasmon is taken as the first energy at which ε₁ rises through zero with an ε₂ under 2, or under 5 if that zero is sharp. The strongest peak of energy loss can lie far higher. Over 8 eV ε₁ often grazes zero, so the plasmon can be many eV wide, and another zero could have counted. Its energy hasn't been tested against measurement."], "values": {"unscreened_plasma_energy_of_free_electrons_eV": 3.42, "least_unscreened_plasma_energy_over_polarisations_eV": 3.06, "polarisation_of_plasmon_and_onset": "along a", "lowest_plasmon_eV": 13.64, "interband_onset_eV": null, "reflectance_percent": {"450 nm": 43, "550 nm": 48, "633 nm": 50, "650 nm": 50}, "permittivity_at_633_nm": {"ε1": 0.9, "ε2": 17}, "interband_ε2": {"0.5 eV": 49, "0.75 eV": 19, "1 eV": 13, "1.25 eV": 18, "1.5 eV": 20, "2 eV": 17, "3 eV": 11, "5 eV": 9.7}, "colour_CIELAB": {"L*": 75, "a*": 0, "b*": 5, "C*": 5}, "sunlight_absorbed_by_an_opaque_piece_percent": 47, "daylight_through_a_10_nm_film_percent": 30, "width_of_hyperbolic_range_eV": 0.0, "absorption_of_a_small_sphere_in_water_um2_per_um3": {"400 to 700 nm": 18, "700 to 1350 nm": 7.2}, "mean_interband_ε2_from_800_to_2500_nm": 20}, "structure": {"cell": {"a": 4.657, "b": 13.949, "c": 6.676}, "sites": [["Sc", "4k", 0, 0, 0.242], ["Sc", "8n", 0, 0.3373, 0.2459], ["Ir", "2b", 0.5, 0, 0], ["Zn", "2c", 0.5, 0, 0.5], ["Zn", "4i", 0, 0.1693, 0], ["Zn", "4j", 0, 0.1678, 0.5]], "relaxed_in": "r²SCAN", "starting_structure": "a calculated one from the Alexandria database"}, "ground_state": {"method": "r²SCAN", "program": "dft", "energy_above_hull_meV_per_atom": 0, "magnetic_order": "none"}, "notes_on_the_results": {"notes": ["The free electrons' plasma energy is 3.42 eV (3.8 along a, 3.3 along b and 3.1 along c). The plasmon is given for light polarised along a, where the crystal conducts best. That polarisation's ε₁ first rises through zero at 1.25 eV, but with an ε₂ of 17 that is too damped to count as a plasmon. The lowest zero that is sharp, or has little loss, is the plasmon at 13.64 eV.", "Up to 8 eV, the mean ε₂ of the transitions between bands has a local peak of 20 at 1.6 eV. For light polarised along a, the ε₂ of the transitions between bands is already over 1 at 0.3 eV, the lowest energy that is looked at, so no onset is given. A clear window, in which it stays under 1 just above the plasmon, is looked for only where the plasmon lies under 5 eV.", "The absorption of a small sphere of it in water has no strong, clear peak between 0.5 and 5 eV, but rises to 53 μm² per μm³ by 5 eV. The sphere's plasmon needs ε₁ near −3.5 and a small ε₂.", "From 2.30 eV to 2.73 eV, ε₁ is negative for one polarisation and positive for another, and that is the widest of several such stretches. But to count as hyperbolic it has to be larger in size than ε₂ in both, and no such range is 0.05 eV wide. Within that stretch it comes nearest at 2.60 eV, where ε is 0.82 + 12i along a, −0.49 + 13i along b and 1.7 + 13i along c."]}, "run_times": {"this_property": ["r²SCAN single point with independent-particle optics (12 atoms, 320 k-points, 80-point k-mesh for the optics, 172 bands, k·p interpolation between the k-points): 94 s on 4 vCPUs (AMD EPYC)."]}}